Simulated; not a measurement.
{"material": "monolayer arsenene on Sn(100)", "family": "contacts to monolayer semiconductors", "design": {"channel": "arsenene", "contact": "Sn", "face": null}, "system": "monolayer arsenene on Sn(100)", "channel": "arsenene", "contact": "Sn", "contact_structure": "white tin", "contact_face": "(100)", "method": "One unstrained sheet on a slab of the contact, relaxed in r²SCAN+rVV10 by our DFT code, with 0.1 eV of Gaussian smearing, from a structure that the learned potential PET-MAD had chosen and relaxed. The Fermi level and the electrostatic potential are from r²SCAN+rVV10 single points in our DFT code. The work of separation is from r²SCAN+rVV10 single points on the whole and its two parts, in our DFT code. The free sheet's HSE06 band edges, from our DFT code, with corrections for spin–orbit coupling and the k-mesh from r²SCAN+rVV10 in VASP 6.6.1 (our patched build), are placed by the electrostatic potential at the sheet's innermost atoms. The values are the cells' weighted mean. The sheet can shift the work function even of this contact's underside, so that is taken from a single point on each bare slab, with the contact's atoms left in place, in r²SCAN+rVV10 in our DFT code. The change in the vacuum level is counted from that bare underside too, so it includes any change that the sheet makes by moving the contact's top atoms.", "check_against_measurements": {"summary": "Against published spectra of 18 monolayers on clean conductors (such as those of Bruix et al.), hole barriers were 0.20 eV off (root mean square, and 0.64 at worst), and the change from one channel to another 0.13 eV off, while three monolayer transistors' electron barriers (Xing et al. and Liu et al.) were 0.16 to 0.63 eV under the calculated ones. The change from one contact to another is much less sure: in those spectra it was 0.23 eV off, no better than predicting no change (0.20), and in devices, mostly of thicker flakes that were calculated as one sheet, it was 0.34 eV off against 0.42, a gain that rests on one laboratory's series, with only 5 of 14 large calculated changes measured at half their size or more. One more measured contact gave no result, as its relaxation didn't settle. A later comparison, with one spectrum each of MoSSe, WSSe, PtTe₂, phosphorene, arsenene and PbI₂ (such as that of Sakano et al.), was worse: their hole barriers were 0.38 eV off (0.73 for phosphorene), and a change of channel 0.41 eV, against 0.73 for predicting none. Beyond those, only the dichalcogenides of Mo and W, PtSe₂, InSe and GaSe were compared. The other properties, the metallic compounds and most of the other contacts weren't.", "properties": {"electron barrier": {"bar": "missed, with an error of 0.23 eV in a change of contact in spectra, against 0.20 for predicting no change, though it met the bar in devices and, over all the spectra, for a change of channel", "least_change_taken_as_resolved": "0.45 eV"}, "hole barrier": {"bar": "missed, with an error of 0.23 eV in a change of contact in spectra, against 0.20 for predicting no change, though it met the bar in devices and, over all the spectra, for a change of channel", "least_change_taken_as_resolved": "0.45 eV"}}, "failed": {"a barrier's change between two contacts, against spectra": "an error in a change of 0.23 eV, against a bar of 0.40 and 0.20 for predicting no change, though it beat that against devices"}}, "limits": "This is an ideal, clean and static contact to an undoped sheet, unlike a metal that is evaporated straight onto one. The free sheet's edges are moved rigidly, which leaves out the contact's screening of the gap and the mixing of their states. Barriers read from transistors can be far lower. Only pure Fe, Co and Ni have spin, and no charge density wave is looked for, though a contact's free top layer can relax into one. A thin slab's work function and the change in its vacuum level swing with its thickness, and the sheet can settle differently on each slab. Here the two slabs' changes are 0.44 eV apart (10.6% of the work function).", "definitions": "The electron barrier is the sheet's conduction edge less the Fermi level, and the hole barrier the Fermi level less its valence edge. The spacing is between the two facing planes of atoms. The work of separation parts the two without letting either relax.", "free_sheet": {"structure": "buckled honeycomb", "lattice_A": [3.559, 3.559], "ionisation_energy_eV": 5.683, "electron_affinity_eV": 3.578}, "values": {"electron_barrier_eV": 0.694, "hole_barrier_eV": 1.41, "work_function_of_slab_underside_eV": 4.171, "vacuum_level_change_on_adding_sheet_eV": 0.125, "rigid_work_of_separation_J_per_m2": 0.397, "spacing_between_outer_planes_A": 3.137}, "cells": [{"contact_thickness": "4 planes", "contact_strains": [0.0137, -0.0265], "area_A2": 109.72, "weight": 0.5, "values": {"electron_barrier_eV": 0.829, "hole_barrier_eV": 1.276, "work_function_of_slab_underside_eV": 4.072, "vacuum_level_change_on_adding_sheet_eV": 0.345, "rigid_work_of_separation_J_per_m2": 0.386, "spacing_between_outer_planes_A": 3.267}, "largest_force_eV_per_A": 0.026, "structure_from_learned_potential": {"cell_A": [[0.0, 6.165, 0.0], [-17.797, 0.0, 0.0], [0.0, 0.0, 27.379]], "symbols": ["As", "As", "As", "As", "As", "As", "As", "As", "As", "As", "As", "As", "As", "As", "As", "As", "As", "As", "As", "As", "Sn", "Sn", "Sn", "Sn", "Sn", "Sn", "Sn", "Sn", "Sn", "Sn", "Sn", "Sn", "Sn", "Sn", "Sn", "Sn", "Sn", "Sn", "Sn", "Sn", "Sn", "Sn", "Sn", "Sn", "Sn", "Sn", "Sn", "Sn", "Sn", "Sn", "Sn", "Sn", "Sn", "Sn", "Sn", "Sn", "Sn", "Sn", "Sn", "Sn", "Sn", "Sn", "Sn", "Sn", "Sn", "Sn", "Sn", "Sn"], "positions_A": [[-14.264, 3.834, 18.979], [-12.477, 4.863, 20.356], [-16.036, 6.936, 18.967], [-14.259, 7.947, 20.362], [-10.701, 3.851, 18.955], [-8.92, 4.852, 20.363], [-12.478, 6.915, 18.974], [-10.702, 7.96, 20.338], [-7.138, 3.851, 18.955], [-5.363, 4.863, 20.355], [-8.918, 6.904, 18.989], [-7.137, 7.961, 20.337], [-3.574, 3.835, 18.978], [-1.804, 4.878, 20.346], [-5.36, 6.915, 18.974], [-3.58, 7.948, 20.36], [-0.02, 3.817, 18.999], [1.762, 4.878, 20.348], [-1.802, 6.936, 18.967], [-0.021, 7.934, 20.379], [-11.866, 3.451, 15.703], [-5.945, 3.449, 15.701], [-0.007, 3.443, 15.82], [-11.88, 0.372, 15.752], [-5.932, 0.371, 15.752], [-0.007, 0.355, 15.699], [-2.982, 3.507, 15.757], [-14.83, 3.505, 15.756], [-8.905, 3.531, 15.706], [-2.968, 0.427, 15.712], [-14.845, 0.425, 15.71], [-8.906, 0.444, 15.822], [-14.831, 1.543, 12.89], [-8.899, 1.543, 12.89], [-2.966, 1.543, 12.89], [-14.831, 4.625, 12.89], [-8.899, 4.625, 12.89], [-2.966, 4.625, 12.89], [-5.932, 2.313, 12.89], [-17.797, 2.313, 12.89], [-11.864, 2.313, 12.89], [-5.932, 5.396, 12.89], [-17.797, 5.396, 12.89], [-11.864, 5.396, 12.89], [-0.0, 0.003, 9.914], [-11.865, 0.003, 9.914], [-5.933, 0.003, 9.914], [-0.0, 3.085, 9.914], [-11.865, 3.085, 9.914], [-5.933, 3.085, 9.914], [-8.898, 0.774, 9.914], [-2.966, 0.774, 9.914], [-14.831, 0.774, 9.914], [-8.898, 3.856, 9.914], [-2.966, 3.856, 9.914], [-14.831, 3.856, 9.914], [-2.967, 4.628, 7.001], [-14.832, 4.628, 7.001], [-8.899, 4.628, 7.001], [-2.967, 1.546, 7.001], [-14.832, 1.546, 7.001], [-8.899, 1.546, 7.001], [-11.865, 5.399, 7.0], [-5.932, 5.399, 7.0], [0.0, 5.399, 7.0], [-11.865, 2.316, 7.0], [-5.932, 2.316, 7.0], [0.0, 2.316, 7.0]]}, "structure_after_dft": {"cell_A": [[0.0, 6.165, 0.0], [-17.797, 0.0, 0.0], [0.0, 0.0, 27.379]], "symbols": ["As", "As", "As", "As", "As", "As", "As", "As", "As", "As", "As", "As", "As", "As", "As", "As", "As", "As", "As", "As", "Sn", "Sn", "Sn", "Sn", "Sn", "Sn", "Sn", "Sn", "Sn", "Sn", "Sn", "Sn", "Sn", "Sn", "Sn", "Sn", "Sn", "Sn", "Sn", "Sn", "Sn", "Sn", "Sn", "Sn", "Sn", "Sn", "Sn", "Sn", "Sn", "Sn", "Sn", "Sn", "Sn", "Sn", "Sn", "Sn", "Sn", "Sn", "Sn", "Sn", "Sn", "Sn", "Sn", "Sn", "Sn", "Sn", "Sn", "Sn"], "positions_A": [[-14.256, 4.08, 18.988], [-12.475, 5.099, 20.369], [-16.046, 7.173, 18.988], [-14.273, 8.203, 20.376], [-10.693, 4.091, 18.986], [-8.921, 5.118, 20.384], [-12.493, 7.164, 19.0], [-10.703, 8.194, 20.354], [-7.149, 4.091, 18.986], [-5.369, 5.098, 20.371], [-8.922, 7.155, 18.99], [-7.142, 8.194, 20.354], [-3.588, 4.081, 18.989], [-1.815, 5.119, 20.362], [-5.351, 7.163, 19.002], [-3.57, 8.203, 20.376], [-0.024, 4.072, 19.018], [1.768, 5.118, 20.362], [-1.798, 7.172, 18.988], [-0.023, 8.173, 20.39], [-11.86, 2.863, 15.822], [-5.937, 2.864, 15.822], [-0.001, 2.867, 15.82], [-11.872, -0.221, 15.818], [-5.926, -0.22, 15.817], [-0.0, -0.21, 15.827], [-2.965, 3.132, 15.638], [-14.833, 3.132, 15.641], [-8.899, 3.162, 15.62], [-2.969, 0.061, 15.62], [-14.829, 0.063, 15.619], [-8.899, 0.056, 15.652], [-14.831, 1.543, 12.891], [-8.899, 1.543, 12.891], [-2.966, 1.543, 12.891], [-14.831, 4.625, 12.891], [-8.899, 4.625, 12.891], [-2.966, 4.625, 12.891], [-5.932, 2.313, 12.891], [-17.797, 2.313, 12.891], [-11.864, 2.313, 12.891], [-5.932, 5.396, 12.891], [-17.797, 5.396, 12.891], [-11.864, 5.396, 12.891], [-0.0, 0.003, 9.901], [-11.865, 0.003, 9.901], [-5.933, 0.003, 9.901], [-0.0, 3.085, 9.901], [-11.865, 3.085, 9.901], [-5.933, 3.085, 9.901], [-8.898, 0.774, 9.9], [-2.966, 0.774, 9.9], [-14.831, 0.774, 9.9], [-8.898, 3.856, 9.9], [-2.966, 3.856, 9.9], [-14.831, 3.856, 9.9], [-2.967, 4.628, 6.998], [-14.832, 4.628, 6.998], [-8.899, 4.628, 6.998], [-2.967, 1.546, 6.998], [-14.832, 1.546, 6.998], [-8.899, 1.546, 6.998], [-11.865, 5.399, 6.997], [-5.932, 5.399, 6.997], [0.0, 5.399, 6.997], [-11.865, 2.316, 6.997], [-5.932, 2.316, 6.997], [0.0, 2.316, 6.997]]}}, {"contact_thickness": "5 planes", "contact_strains": [0.0137, -0.0265], "area_A2": 109.72, "weight": 0.5, "values": {"electron_barrier_eV": 0.56, "hole_barrier_eV": 1.545, "work_function_of_slab_underside_eV": 4.269, "vacuum_level_change_on_adding_sheet_eV": -0.096, "rigid_work_of_separation_J_per_m2": 0.407, "spacing_between_outer_planes_A": 3.008}, "largest_force_eV_per_A": 0.021, "structure_from_learned_potential": {"cell_A": [[0.0, 6.165, 0.0], [-17.797, 0.0, 0.0], [0.0, 0.0, 30.325]], "symbols": ["As", "As", "As", "As", "As", "As", "As", "As", "As", "As", "As", "As", "As", "As", "As", "As", "As", "As", "As", "As", "Sn", "Sn", "Sn", "Sn", "Sn", "Sn", "Sn", "Sn", "Sn", "Sn", "Sn", "Sn", "Sn", "Sn", "Sn", "Sn", "Sn", "Sn", "Sn", "Sn", "Sn", "Sn", "Sn", "Sn", "Sn", "Sn", "Sn", "Sn", "Sn", "Sn", "Sn", "Sn", "Sn", "Sn", "Sn", "Sn", "Sn", "Sn", "Sn", "Sn", "Sn", "Sn", "Sn", "Sn", "Sn", "Sn", "Sn", "Sn", "Sn", "Sn", "Sn", "Sn", "Sn", "Sn", "Sn", "Sn", "Sn", "Sn", "Sn", "Sn"], "positions_A": [[-30.863, 3.794, 21.917], [-29.083, 4.808, 23.309], [-32.641, 6.852, 21.955], [-30.857, 7.906, 23.302], [-27.299, 3.781, 21.924], [-25.525, 4.823, 23.288], [-29.087, 6.86, 21.929], [-27.3, 7.893, 23.306], [-23.742, 3.763, 21.939], [-21.962, 4.823, 23.29], [-25.528, 6.879, 21.906], [-23.744, 7.877, 23.314], [-20.187, 3.78, 21.926], [-18.404, 4.808, 23.31], [-21.958, 6.879, 21.908], [-20.186, 7.892, 23.307], [-16.624, 3.795, 21.916], [-14.845, 4.797, 23.325], [-18.399, 6.86, 21.929], [-16.63, 7.906, 23.301], [-11.877, 3.428, 18.664], [-5.938, 3.407, 18.784], [0.001, 3.431, 18.665], [-11.863, 0.35, 18.717], [-5.938, 0.315, 18.662], [-0.013, 0.352, 18.717], [-2.964, 3.501, 18.713], [-14.836, 3.528, 18.662], [-8.913, 3.5, 18.714], [-2.978, 0.424, 18.67], [-14.837, 0.439, 18.791], [-8.898, 0.422, 18.671], [-14.831, 1.543, 15.846], [-8.899, 1.543, 15.846], [-2.966, 1.543, 15.846], [-14.831, 4.625, 15.846], [-8.899, 4.625, 15.846], [-2.966, 4.625, 15.846], [-5.932, 2.313, 15.846], [-17.797, 2.313, 15.846], [-11.864, 2.313, 15.846], [-5.932, 5.396, 15.846], [-17.797, 5.396, 15.846], [-11.864, 5.396, 15.846], [-0.0, 0.003, 12.874], [-11.865, 0.003, 12.874], [-5.933, 0.003, 12.874], [-0.0, 3.085, 12.874], [-11.865, 3.085, 12.874], [-5.933, 3.085, 12.874], [-8.898, 0.774, 12.873], [-2.966, 0.774, 12.873], [-14.831, 0.774, 12.873], [-8.898, 3.856, 12.873], [-2.966, 3.856, 12.873], [-14.831, 3.856, 12.873], [-2.967, 4.628, 9.912], [-14.832, 4.628, 9.912], [-8.899, 4.628, 9.912], [-2.967, 1.546, 9.912], [-14.832, 1.546, 9.912], [-8.899, 1.546, 9.912], [-11.865, 5.399, 9.912], [-5.932, 5.399, 9.912], [0.0, 5.399, 9.912], [-11.865, 2.316, 9.912], [-5.932, 2.316, 9.912], [0.0, 2.316, 9.912], [-5.933, 3.088, 7.001], [-0.001, 3.088, 7.001], [-11.866, 3.088, 7.001], [-5.933, 0.006, 7.001], [-0.001, 0.006, 7.001], [-11.866, 0.006, 7.001], [-14.831, 3.859, 7.0], [-8.899, 3.859, 7.0], [-2.966, 3.859, 7.0], [-14.831, 0.776, 7.0], [-8.899, 0.776, 7.0], [-2.966, 0.776, 7.0]]}, "structure_after_dft": {"cell_A": [[0.0, 6.165, 0.0], [-17.797, 0.0, 0.0], [0.0, 0.0, 30.325]], "symbols": ["As", "As", "As", "As", "As", "As", "As", "As", "As", "As", "As", "As", "As", "As", "As", "As", "As", "As", "As", "As", "Sn", "Sn", "Sn", "Sn", "Sn", "Sn", "Sn", "Sn", "Sn", "Sn", "Sn", "Sn", "Sn", "Sn", "Sn", "Sn", "Sn", "Sn", "Sn", "Sn", "Sn", "Sn", "Sn", "Sn", "Sn", "Sn", "Sn", "Sn", "Sn", "Sn", "Sn", "Sn", "Sn", "Sn", "Sn", "Sn", "Sn", "Sn", "Sn", "Sn", "Sn", "Sn", "Sn", "Sn", "Sn", "Sn", "Sn", "Sn", "Sn", "Sn", "Sn", "Sn", "Sn", "Sn", "Sn", "Sn", "Sn", "Sn", "Sn", "Sn"], "positions_A": [[-30.866, 3.9, 21.715], [-29.102, 4.916, 23.131], [-32.641, 6.948, 21.792], [-30.849, 8.014, 23.101], [-27.307, 3.88, 21.775], [-25.532, 4.926, 23.123], [-29.071, 6.964, 21.744], [-27.285, 7.989, 23.142], [-23.743, 3.868, 21.78], [-21.954, 4.927, 23.122], [-25.509, 6.98, 21.743], [-23.742, 7.992, 23.17], [-20.179, 3.879, 21.776], [-18.382, 4.917, 23.128], [-21.976, 6.98, 21.741], [-20.2, 7.988, 23.142], [-16.618, 3.899, 21.715], [-14.843, 4.896, 23.155], [-18.414, 6.965, 21.742], [-16.637, 8.014, 23.101], [-11.885, 3.097, 18.74], [-5.933, 3.102, 18.807], [0.021, 3.096, 18.74], [-11.839, 0.015, 18.768], [-5.932, 0.019, 18.735], [-0.026, 0.014, 18.766], [-2.952, 3.67, 18.751], [-14.831, 3.68, 18.686], [-8.913, 3.672, 18.748], [-2.976, 0.604, 18.698], [-14.832, 0.568, 18.794], [-8.889, 0.604, 18.699], [-14.831, 1.543, 15.843], [-8.899, 1.543, 15.843], [-2.966, 1.543, 15.843], [-14.831, 4.625, 15.843], [-8.899, 4.625, 15.843], [-2.966, 4.625, 15.843], [-5.932, 2.313, 15.842], [-17.797, 2.313, 15.842], [-11.864, 2.313, 15.842], [-5.932, 5.396, 15.842], [-17.797, 5.396, 15.842], [-11.864, 5.396, 15.842], [-0.0, 0.003, 12.934], [-11.865, 0.003, 12.934], [-5.933, 0.003, 12.934], [-0.0, 3.085, 12.934], [-11.865, 3.085, 12.934], [-5.933, 3.085, 12.934], [-8.898, 0.774, 12.934], [-2.966, 0.774, 12.934], [-14.831, 0.774, 12.934], [-8.898, 3.856, 12.934], [-2.966, 3.856, 12.934], [-14.831, 3.856, 12.934], [-2.967, 4.628, 9.992], [-14.832, 4.628, 9.992], [-8.899, 4.628, 9.992], [-2.967, 1.546, 9.992], [-14.832, 1.546, 9.992], [-8.899, 1.546, 9.992], [-11.865, 5.399, 9.991], [-5.932, 5.399, 9.991], [0.0, 5.399, 9.991], [-11.865, 2.316, 9.991], [-5.932, 2.316, 9.991], [0.0, 2.316, 9.991], [-5.933, 3.088, 7.109], [-0.001, 3.088, 7.109], [-11.866, 3.088, 7.109], [-5.933, 0.006, 7.109], [-0.001, 0.006, 7.109], [-11.866, 0.006, 7.109], [-14.831, 3.859, 7.108], [-8.899, 3.859, 7.108], [-2.966, 3.859, 7.108], [-14.831, 0.776, 7.108], [-8.899, 0.776, 7.108], [-2.966, 0.776, 7.108]]}}], "run_times": ["starting structure from the learned potential PET-MAD, 2 runs (68 to 80 atoms): 38 to 42 s each on 16 vCPUs (AMD EPYC).", "r²SCAN+rVV10 relaxation in our DFT code, 2 runs (68 to 80 atoms): 932 to 1,297 s each on 16 vCPUs (AMD EPYC).", "r²SCAN+rVV10 single point in our DFT code, 2 runs (68 to 80 atoms): 73 to 201 s each on 60 vCPUs (AMD EPYC, Intel Xeon).", "r²SCAN+rVV10 single points on the whole and its two parts in our DFT code (68 atoms): 204 s on 16 vCPUs (Intel Xeon).", "r²SCAN+rVV10 single points on the whole and its two parts in our DFT code (80 atoms): 448 s on 16 vCPUs (Intel Xeon).", "single point in r²SCAN+rVV10, in our DFT code, 2 runs (48 to 60 atoms): 218 to 258 s each on 16 vCPUs (Intel Xeon)."]}